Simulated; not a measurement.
{"formula": "Rb2VSe5", "space_group": "C2", "property": "Bader charges", "method": {"name": "r²SCAN+rVV10, with Bader's analysis of the density", "program": "our DFT code", "known_error": "In our tests on over 100 crystals, our DFT code's and VASP's mean charges of an element differed by 0.01 e in the median, and by about 0.3 e at most, in perchlorates, where our DFT code's match a calculation with all the electrons."}, "notes": ["Sites are numbered by element in the order of the structure's list, and are given only where an element's atoms differ by 0.05 e or more.", "A Bader charge is not an oxidation state: in a salt it's usually smaller, and in an alloy it also counts how the atoms share the space.", "Our own script averages the atoms' charges, and gives any maximum of the density on a bond between two like atoms of a non-metal or metalloid to those atoms.", "The remaining notes are on the crystal's structure and ground state.", "Without a U, the gap in r²SCAN+rVV10 of a compound with moments on an open d shell can be several times too narrow.", "r²SCAN+rVV10 can choose the wrong magnetic order, or give one to a crystal that really has none."], "values": {"mean_charges_e": {"Rb": 0.82, "V": 1.42, "Se": -0.61}, "charges_of_unlike_sites_e": {"Se1": -0.91, "Se2": -0.53, "Se3": -0.55}, "mean_basin_volumes_Å3": {"Rb": 29.5, "V": 11.0, "Se": 36.8}}, "structure": {"cell": {"a": 15.102, "b": 6.851, "c": 5.193, "beta": 107.16}, "sites": [["Rb", "4c", 0.1551, 0, 0.6459], ["V", "2a", 0, 0.3849, 0], ["Se", "2a", 0, 0.0559, 0], ["Se", "4c", 0.1155, 0.5497, 0.3653], ["Se", "4c", 0.1328, 0.471, 0.8332]], "relaxed_in": "r²SCAN+rVV10", "starting_structure": "a calculated one from the Alexandria database"}, "ground_state": {"method": "r²SCAN+rVV10", "program": "our DFT code", "energy_above_hull_meV_per_atom": 56, "magnetic_order": "antiferromagnetic"}, "run_times": {"this_property": ["Our DFT code, r²SCAN+rVV10 single point with Bader charges (16 atoms, 72 k-points, spin-polarised): 91 s on 16 vCPUs (Intel Xeon)."]}}